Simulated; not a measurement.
{"formula": "LaCu9Al4", "space_group": "I4/mcm", "property": "electric field gradients and quadrupole couplings", "method": {"name": "r²SCAN", "program": "dft", "known_error": "In our tests on 74 crystals, 83 quadrupole couplings of various elements lay typically 10% from the measured ones, and within 25% four times in five, though small ones can be far off."}, "notes": ["The gradients are for atoms at rest. Vzz is the tensor's principal value of largest size. A coupling is the size of eQVzz/h, for the isotope's tabulated quadrupole moment Q (Stone, IAEA, INDC(NDS)-0833, 2021). A site's number counts its element's sites in the structure's order."], "caution": "Some of these results are doubtful; see the notes after them.", "values": {"sites": {"La": {"Vzz_1e21_V_per_m2": 0.55, "asymmetry": 0.0, "isotope": "139La", "quadrupole_coupling_size_MHz": 2.76, "highest_NQR_line_MHz": 0.591}, "Cu1": {"Vzz_1e21_V_per_m2": 2.06, "asymmetry": 0.49, "Vzz_axis": "at right angles to c", "isotope": "63Cu", "quadrupole_coupling_size_MHz": 11.0, "highest_NQR_line_MHz": 5.7}, "Cu2": {"Vzz_1e21_V_per_m2": -0.75, "asymmetry": 0.08, "Vzz_axis": "at right angles to c (towards a neighbouring Cu)", "isotope": "63Cu", "quadrupole_coupling_size_MHz": 4.01, "highest_NQR_line_MHz": 2.01}, "Cu3": {"Vzz_1e21_V_per_m2": 1.66, "asymmetry": 0.69, "Vzz_axis": "at 28° to its shortest bond (to Cu)", "isotope": "63Cu", "quadrupole_coupling_size_MHz": 8.83, "highest_NQR_line_MHz": 4.75}, "Al": {"Vzz_1e21_V_per_m2": -1.19, "asymmetry": 0.47, "isotope": "27Al", "quadrupole_coupling_size_MHz": 4.22, "highest_NQR_line_MHz": 1.22}}}, "structure": {"cell": {"a": 8.279, "c": 11.652}, "sites": [["La", "4a", 0, 0, 0.25], ["Cu", "4d", 0, 0.5, 0], ["Cu", "16k", 0.0597, 0.2045, 0], ["Cu", "16l", 0.1149, 0.6149, 0.3216], ["Al", "16l", 0.181, 0.681, 0.1201]], "relaxed_in": "r²SCAN", "starting_structure": "a guess, made by putting other elements into another crystal's structure, and relaxing or resizing it with learned potentials"}, "ground_state": {"method": "r²SCAN", "program": "dft", "energy_above_hull_meV_per_atom": 0, "magnetic_order": "none"}, "notes_on_the_results": {"notes": ["At Cu1, a coarser mesh of k-points changes the gradient by 7%.", "At Cu2, a coarser mesh of k-points changes the gradient by 21%.", "By Löwdin's projections, Cu1's d orbitals hold 9.76 electrons, and dxy + dx²−y² − (dxz + dyz)/2 − dz² is +0.03, with z along the axis of Vzz; Cu2's d orbitals hold 9.73 electrons, and dxy + dx²−y² − (dxz + dyz)/2 − dz² is −0.02, with z along the axis of Vzz; Cu3's d orbitals hold 9.73 electrons, and dxy + dx²−y² − (dxz + dyz)/2 − dz² is +0.01, with z along the axis of Vzz. These counts move charge from anions to cations, so they compare only between sites with like neighbours, and to about 0.03 electron. A positive imbalance makes Vzz more positive, but uneven p orbitals, which aren't counted, often outweigh it.", "At La and Al, a coarser mesh of k-points may change the gradient by up to a quarter, or by 0.04 × 10²¹ V/m² where it is small."]}, "run_times": {"this_property": ["r²SCAN single point with electric field gradients (28 atoms, 7×7×7 k-mesh): 22 s on 16 vCPUs (AMD EPYC).", "r²SCAN single point with electric field gradients (28 atoms, 5×5×5 k-mesh): 56 s on 4 vCPUs (Intel Xeon).", "r²SCAN single point (28 atoms, 6×6×6 k-mesh): 16 s on 16 vCPUs (AMD EPYC).", "Together these used 14 vCPU-minutes."]}}